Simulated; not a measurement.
{"formula": "Cd3BeS4", "space_group": "P-43m", "property": "doping limits", "method": {"name": "r²SCAN supercells of the charged native defects, at one k-point, corrected for their size, and set against HSE06's band edges", "program": "VASP 6.6.1, with our DFT code for the band edges and the permittivity, and pydefect 0.10.1 for the correction", "known_error": "Where two crystals' limits differed by 0.75 eV or more, the one with the lower value had reached the higher measured carrier density in 26 of 26 p-type pairs, mostly against three oxides, and 36 of 47 n-type ones, and in wide gaps the limits can be too hopeful by 0.7 eV or more."}, "notes": ["The limits are from vacancies of Cd, Be and S; interstitial Cd, Be and S; the antisites S on Cd, S on Be, Cd on S and Be on S. Net charges are in brackets, with any spin. With its electrons paired, each is taken at its usual charges, or, if it has none, at growing charges of both signs, up to one that is too great for it, and beyond 4 only as far as its ions' full charges lead. Unpaired electrons are tried where one of those states has a level for them. A listed state needn't be the defect's stable one anywhere in the gap, and at a high charge may include carriers that the host traps beside it. The supercell has 48 atoms, and its images lie 9.7 Å apart. There, at one mean-value k-point, away from Γ, VASP relaxed 61 defect structures with PBEsol, and then, with r²SCAN, each defect's best at each charge that it held. A relaxation stops, often at its first step in the second functional, once it is predicted to gain under 4 meV more in the first or 8 meV in the second, and that gain is counted. One that runs out of steps may have up to 50 meV left. The size correction (after Kumagai and Oba) uses a static permittivity of 9.0.", "A limit is the Fermi level at which the first of these native defects costs nothing, and says nothing of whether a dopant dissolves or is shallow.", "The remaining notes are on the crystal's structure and ground state.", "The gap in r²SCAN is typically 20 to 30% too narrow, by our tests."], "caution": "Some of these results are doubtful; see the notes after them.", "structure": {"cell": {"a": 5.616}, "sites": [["Cd", "3c", 0, 0.5, 0.5], ["Be", "1a", 0, 0, 0], ["S", "4e", 0.2216, 0.2216, 0.2216]], "relaxed_in": "r²SCAN", "starting_structure": "a calculated one from the Alexandria database"}, "values": {"host_band_gap_eV": 2.76, "p_type_limit_above_valence_band_eV": 0.19, "n_type_limit_below_conduction_band_eV": null, "growth_for_these_limits": "the best for each doping"}, "ground_state": {"method": "r²SCAN", "program": "our DFT code", "energy_above_hull_meV_per_atom": 51, "magnetic_order": "none"}, "notes_on_the_results": {"notes": ["Aligned by the mean electrostatic potential, HSE06's valence-band top lies 0.42 eV below r²SCAN's, and its conduction-band bottom 0.16 eV above r²SCAN's, whose gap is 2.18 eV with the supercell's settings. The chemical potentials are bounded by the crystal's competing phases, calculated in our DFT code with r²SCAN at 0 K. Any lower form of its own formula is ignored. These energies put the crystal 51 meV per atom above its competing phases of other formulas, so it is taken as level with them, which narrows the chemical potentials' range or fixes them. No growth is in equilibrium with so unstable a crystal. Its own atoms' chemical potentials are on average 0.05 eV higher than those that are used, and one element's may be many times that, which could shift a limit either way.", "p-type limit: 0.19 eV, counted from the valence-band top into the gap. With the Fermi level there, interstitial Be (2+) costs nothing. This is with chemical potentials, counted from the elements at 0 K, of −1.62 eV for Cd, −2.44 eV for Be and 0.00 eV for S, in equilibrium with elemental S, solid BeS from the Materials Project and solid CdS from the Materials Project.", "In that growth, with the Fermi level at the valence-band top, the formation energies, in the order in which the donors would pin it, are −0.37 eV for interstitial Be (2+), 0.12 eV for the S vacancy (2+), 0.60 eV for Be on S (4+), 0.43 eV for S on Cd (2+), 0.45 eV for interstitial Cd (2+), 1.20 eV for S on Cd (4+), 1.03 eV for S on Be (3+, spin 1/2), 1.05 eV for S on Cd (3+, spin 1/2), 0.86 eV for S on Be (2+), 1.82 eV for S on Be (4+), 2.04 eV for Cd on S (4+), 1.61 eV for Be on S (3+, spin 1/2), 1.86 eV for Cd on S (3+, spin 1/2), 1.80 eV for Cd on S (2+), 2.25 eV for Be on S (2+), 1.15 eV for S on Cd (+, spin 1/2), 1.26 eV for S on Be (+, spin 1/2), 1.66 eV for the S vacancy (+, spin 1/2), 2.84 eV for interstitial Be (+, spin 1/2), 3.16 eV for interstitial Cd (+, spin 1/2), 3.79 eV for Cd on S (+, spin 1/2) and 4.46 eV for Be on S (+, spin 1/2). Where a defect costs more at a greater charge, by these energies it never takes that charge with the Fermi level in the gap. Interstitial Be (2+) has 4 S at 2.18 Å.", "n-type limit: not settled, since the whole cell rearranged around one form of S on Be (4−), which might pin first. The structures that did settle put it at −0.30 eV or more, counted from the conduction-band bottom into the gap. Only with the Fermi level at that value would the Be vacancy (2−) cost nothing. This is with chemical potentials, counted from the elements at 0 K, of 0.00 eV for Cd, −0.82 eV for Be and −1.62 eV for S, in equilibrium with elemental Cd, solid BeS from the Materials Project and solid CdS from the Materials Project.", "In that growth, with the Fermi level at the conduction-band bottom, the formation energies, in the order in which the acceptors would pin it, are 0.60 eV for the Be vacancy (2−), 0.71 eV for the Cd vacancy (2−), 1.68 eV for the S vacancy (2−), 1.69 eV for interstitial S (2−), 3.71 eV for S on Be (4−), 3.29 eV for the S vacancy (3−, spin 1/2), 3.92 eV for S on Be (3−, spin 1/2), 1.41 eV for the S vacancy (−, spin 1/2), 5.91 eV for Cd on S (4−), 4.58 eV for Cd on S (3−, spin 1/2), 3.31 eV for Cd on S (2−), 7.20 eV for Be on S (4−), 3.65 eV for S on Be (2−), 5.68 eV for Be on S (3−, spin 1/2), 2.23 eV for the Cd vacancy (−, spin 1/2), 4.49 eV for Be on S (2−), 2.30 eV for the Be vacancy (−, spin 1/2), 2.78 eV for Cd on S (−, spin 1/2), 2.90 eV for interstitial S (−, spin 1/2), 4.20 eV for Be on S (−, spin 1/2) and 4.34 eV for S on Be (−, spin 1/2). Where a defect costs more at a greater charge, by these energies it never takes that charge with the Fermi level in the gap. Around the Be vacancy (2−), its 4 nearest S (at first 2.16 Å away) move about 0.15 Å outwards.", "HSE06 often falls short in a gap this wide. DD-RSH-CAM, a hybrid whose exact exchange follows the crystal's screening in r²SCAN, puts the band edges 3.3 eV apart, by our DFT code and without spin–orbit coupling. With its edges in place of HSE06's, the same defects would give a p-type limit of 0.52 eV. In our tests on four oxides and nitrides, published n-type limits lay within about 0.2 eV of DD-RSH-CAM's, and three p-type ones between the two hybrids'.", "A hole or an electron in a wide orbital that is made of a band's own states is taken to move with that band's edge from r²SCAN to HSE06. The formation energies above include that change, which is 0.16 eV for interstitial Be (+, spin 1/2), 0.42 eV for S on Cd (3+, spin 1/2) and 0.16 eV for the S vacancy (3−, spin 1/2)."]}, "run_times": {"this_property": ["Our DFT code, r²SCAN single point (8 atoms, 54 k-points): 6 s on 4 vCPUs (AMD EPYC).", "Our DFT code, HSE06 single point with band energies (8 atoms, 54 k-points, bands at 2 k-points): 23 s on 16 vCPUs (AMD EPYC).", "Our DFT code, r²SCAN single point with band energies (8 atoms, 5×5×5 k-mesh, bands at 4 k-points): 6 s on 4 vCPUs (AMD EPYC).", "Our DFT code, r²SCAN DFPT Γ-point phonons, permittivity and Born charges with their ground state (8 atoms, 5×5×5 k-mesh, further k-points of its own for the field's response): 24 s on 16 vCPUs (AMD EPYC).", "pydefect, finite-size charge corrections, 104 runs: 2 to 4 s each on 4 vCPUs, summing to 3.7 min.", "Our DFT code, r²SCAN DFPT permittivity and Born charges with their ground state (8 atoms, 5×5×5 k-mesh, further k-points of its own for the field's response): 25 s on 4 vCPUs (AMD EPYC).", "Our DFT code, RPA@r²SCAN dielectric matrix at one q-point with its ground state (8 atoms, 4 k-points, 739 empty bands, 150 eV screening cutoff): 8 s on 16 vCPUs (AMD EPYC).", "Our DFT code, DD-RSH-CAM single point (8 atoms, 54 k-points): 11 s on 16 vCPUs (AMD EPYC).", "Our DFT code, DD-RSH-CAM's screened stand-in single point with band energies (8 atoms, 54 k-points, bands at 2 k-points): 26 s on 16 vCPUs (Intel Xeon).", "Its runs, timed or not, include those on the perfect crystal, and any on an element, but not those behind its hull of competing phases."]}}